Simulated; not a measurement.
{"formula": "Y3Al5O12", "space_group": "Ia-3d", "property": "the electronic and static permittivities, Born charges and optical vibrations at Γ", "method": {"name": "the dielectric response, starting from the crystal as relaxed in r²SCANh", "program": "our DFT code", "run_in": "r²SCANh", "as_run": ["Our DFT code calculated the response to a field and the vibrations at Γ by perturbation theory in r²SCANh, for the relaxed crystal. The force constants come from a coarser k-mesh than usual, and are corrected by the change that r²SCAN shows between the two."], "by_quantity": ["birefringence: r²SCANh, of the electrons alone, at long wavelengths; in size", "refractive index: r²SCANh, of the electrons alone, at long wavelengths"], "in_general": "Perturbation theory gives the electronic permittivity and, except in most magnets, the Born charges. Where it can't take the ground state's functional, another stands in. Harmonic vibrations give the ions' part. Against measurements, r²SCAN's electronic permittivity was typically 5% off (HSE06's 2%), at worst 31% high or 66% low, and the top frequency 3%. Across 120 crystals, r²SCAN's static permittivity was typically 4% off below 20, and 21% above. Our DFT code gives the electrons' response and force constants. A repeat uses VASP. Our own scripts take slopes where runs give only forces or Berry phases, impose symmetry and sum rules, find the modes, and apply Gonze and Lee's formulas."}, "notes": ["Our DFT code calculated the response to a field and the vibrations at Γ by perturbation theory in r²SCANh, for the relaxed crystal. The force constants come from a coarser k-mesh than usual, and are corrected by the change that r²SCAN shows between the two."], "structure": {"cell": {"a": 11.984}, "sites": [["Y", "24c", 0.125, 0, 0.25], ["Al", "16a", 0, 0, 0], ["Al", "24d", 0.375, 0, 0.25], ["O", "96h", 0.0307, 0.0504, 0.649]], "relaxed_in": "r²SCANh", "starting_structure": "a measured one from the Crystallography Open Database"}, "values": {"electronic_permittivity": 3.3, "static_permittivity": 10.8, "refractive_index": 1.816, "birefringence": 0, "lowest_optical_vibration_at_Γ_in_cm⁻¹": 122, "highest_vibration_at_Γ_without_the_longitudinal_shift_in_cm⁻¹": 877, "highest_vibration_at_Γ_with_the_longitudinal_shift_in_cm⁻¹": 877}, "notes_on_the_results": {"notes": ["Electronic permittivity ε∞, with the ions held: 3.30. Well below the gap and above the vibrations, the mean gives a refractive index of 1.816.", "Born charges in e, as means over directions: Y +3.65, Al1 +3.03 (principal values +2.86, +2.86 and +3.36), Al2 +2.69 (principal values +2.52, +2.52 and +3.02), O −2.09.", "Static permittivity, with the ions free and the cell held: 10.8. Of the 7.52 that the ions add to the mean, 1.60 comes from the vibration at 163 cm⁻¹ (kinetic energy 64% Y, 20% O and 17% Al), 1.17 from that at 458 cm⁻¹ (74% Al and 23% O) and 0.87 from that at 438 cm⁻¹ (63% O and 36% Al). The polar vibrations' mean frequency, weighted by what each adds and taken over inverse squares, is 266 cm⁻¹. That leaves out those under 163 cm⁻¹, which together add only 0.09.", "Optical vibrations at Γ, without the longitudinal shift, run from 122 to 877 cm⁻¹, and number 237. The lowest one's kinetic energy is 83% Y and 11% O, and the highest one's 59% O and 41% Al. With the field that a long polar wave brings, the polar vibrations reach 867 cm⁻¹ at most, so the highest frequency is still the 877 of one that isn't polar."]}, "run_times": {"this_calculation": ["Our DFT code, r²SCANh DFPT Γ-point phonons with their ground state (80 atoms, 2×2×2 k-mesh): 91 min on 32 vCPUs (AMD EPYC).", "Our DFT code, r²SCAN DFPT Γ-point phonons with their ground state, 2 runs (80 atoms): 45 s (2×2×2 k-mesh) and 4.9 min (3×3×3 k-mesh) on 16 vCPUs.", "Our DFT code, r²SCANh single point (80 atoms, 2×2×2 k-mesh): 42 s on 16 vCPUs (AMD EPYC).", "Our DFT code, r²SCANh DFPT permittivity and Born charges with their ground state (80 atoms, 2×2×2 k-mesh): 5.1 min on 32 vCPUs (AMD EPYC).", "Together these used 53 vCPU-hours."]}}